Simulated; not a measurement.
{"pair": "As–Ru", "atomic_numbers": [33, 44], "series": ["Short-range repulsion between As and another atom", "Short-range repulsion between Ru and another atom"], "about": "The energy of two neutral atoms as they're pushed together, over that of the separate atoms in the same method. It sets how an ion scatters and slows in plasma etching, sputtering and implantation. Each value is that of the lowest electronic state found with the nuclei at rest. A real collision can be too fast to stay in that state, and can eject electrons, and in a solid the neighbours change the last few eV.", "method": "All-electron calculations in PySCF, spin-unrestricted, with scalar relativity (spin-free X2C), Gaussian nuclei, density fitting and no spin–orbit coupling. The basis is Dyall's uncontracted all-electron triple-zeta one, to which we added even-tempered diffuse functions, and d and f functions in its gaps. It has no counterpoise correction. Of the functionals, r²SCAN is the main one, and only ωB97M-V has a term for dispersion.", "search": "At each distance r²SCAN searched the spins and the numbers of filled σ, π, δ and φ orbitals, in the like double-zeta basis, with real orbitals and the symmetry C2v. It moved one electron at a time, tried the neighbouring distances' configurations and orbitals, and tried opposite spins on the two atoms. The other methods ranked up to twelve of its configurations within 2 eV of its lowest, in that basis. Its own lowest few and each of theirs were then run in the triple-zeta basis, where each method gives its lowest. They all start from r²SCAN's orbitals, so they can miss a state that it puts higher or lacks, as where Hartree–Fock would part the two spins further, or slide into another of the same symmetry. No solution's stability was tested, so one may be a saddle point, and too high. For each free atom, up to eight within 2 eV were run in every method. A d-block atom was also run from every high-spin filling of its s and d orbitals, and of their hybrids. Under about 100 eV, Hartree–Fock then made a like search of its own for the pair, and gives the lower of its two results. MP2 and CCSD(T) weren't run on that search's states.", "correlated_methods": "CCSD(T) is unrestricted MP2 in the triple-zeta basis, plus the difference between CCSD(T) and MP2 in the double-zeta one, without its highest empty orbitals. For the pair it's the lowest over the configurations that are lowest in r²SCAN, ωB97M-V or MP2. A run with an amplitude over 0.6 has broken down, and isn't counted, for the pair or for an atom. CCSD(T) also needs the same Hartree–Fock determinant in both bases. So under 100 eV it isn't given where a jump in the difference between their MP2 correlation energies suggests otherwise, as at about 0.2% of points. MP2 and CCSD(T) correlate the outer 31 of the 77 electrons, and are given only at distances where a gap still lies between those and the rest. In MP2 tests of four heavy pairs that freeze shallow shells, that raised the repulsion by up to 4% at 20 to 110 eV, and by up to 16% at a few eV.", "formulas": "ZBL, Kr–C and Molière aren't calculations of this pair. They're the general screened Coulomb formulas that simulators of sputtering and implantation use, with the last two on Firsov's screening length, as in SDTrimSP's manual (Mutzke et al., report IPP 2019-02).", "numerical_checks": "A sample of 89 pairs was searched again, about twice as widely. Atoms with open d shells are the hardest to search, and there is one such atom in 39 of those pairs, and two in 14. Of the sample's 1845 distances, the second search was over 0.05 eV lower at 5 (at worst by 0.08 eV, for Mg–La at 2.2 Å, or 4% of its energy of 2.11 eV), and the first at 4 (at worst by 0.12 eV, for Br–Zr at 2 Å, or 7.1% of its energy of -1.67 eV). At 24 test geometries of 12 pairs, a much finer grid, exact integrals on the same density, and dropping fewer nearly dependent functions each moved r²SCAN's repulsion by at most 0.004 eV, and at most 0.7%.", "lab_check": "This sort of pair hasn't been checked against measurements, which we have only for pairs of noble gases. Pairs of noble gases missed our check against 26 curves of 14 pairs, which were fitted to the scattering of fast beams between 1954 and 1974, and mostly come from one review (Leonas, Sov. Phys. Usp. 15, 266 (1973)). At the middles of those curves, from 0.4 to 78 eV, r²SCAN's closest approach is off by a mean 5.4% (the mark was 5%, the signed mean is +3.7% and the worst 13%), CCSD(T)'s by 5.4% and the ZBL formula's by 9.7%. In its changes between pairs, of a mean 0.61 Å, r²SCAN is off by 21% (the mark was a third), with the right sign in 219 of the 222 over 0.1 Å.", "doubts": ["Some of these results are doubtful; see the notes after them."], "free_atoms_in_r²SCAN": {"As": {"spin": 3, "highest_filled_level_eV": -6.31}, "Ru": {"spin": 4, "highest_filled_level_eV": -4.29}}, "energies_eV": [{"distance_Å": 0.3, "r²SCAN": 9078.0, "LDA": 9055.4, "PBE0": 9073.8, "ωB97M-V": 9078.4, "Hartree–Fock": 9092.4, "ZBL": 9191.9, "Kr–C": 8892.2, "Molière": 9354.5}, {"distance_Å": 0.35, "r²SCAN": 6058.2, "LDA": 6039.3, "PBE0": 6053.9, "ωB97M-V": 6057.9, "Hartree–Fock": 6067.1, "ZBL": 6178.8, "Kr–C": 5983.6, "Molière": 6573.4}, {"distance_Å": 0.4, "r²SCAN": 4219.6, "LDA": 4204.1, "PBE0": 4216.4, "ωB97M-V": 4219.7, "Hartree–Fock": 4227.5, "ZBL": 4297.5, "Kr–C": 4155.8, "Molière": 4765.8}, {"distance_Å": 0.45, "r²SCAN": 3057.7, "LDA": 3044.5, "PBE0": 3056.1, "ωB97M-V": 3058.6, "Hartree–Fock": 3069.0, "MP2": 3060.6, "CCSD(T)": 3062.5, "ZBL": 3071.8, "Kr–C": 2960.8, "Molière": 3533.3}, {"distance_Å": 0.5, "r²SCAN": 2194.9, "LDA": 2185.1, "PBE0": 2193.6, "ωB97M-V": 2195.6, "Hartree–Fock": 2201.2, "MP2": 2195.1, "CCSD(T)": 2196.5, "ZBL": 2245.3, "Kr–C": 2154.5, "Molière": 2663.0}, {"distance_Å": 0.6, "r²SCAN": 1160.5, "LDA": 1153.2, "PBE0": 1159.8, "ωB97M-V": 1160.9, "Hartree–Fock": 1165.0, "MP2": 1158.9, "CCSD(T)": 1160.1, "ZBL": 1263.7, "Kr–C": 1200.4, "Molière": 1566.1}, {"distance_Å": 0.7, "r²SCAN": 667.2, "LDA": 661.5, "PBE0": 667.0, "ωB97M-V": 667.7, "Hartree–Fock": 671.7, "MP2": 665.7, "CCSD(T)": 666.9, "ZBL": 749.6, "Kr–C": 705.0, "Molière": 950.9}, {"distance_Å": 0.8, "r²SCAN": 408.4, "LDA": 403.4, "PBE0": 408.4, "ωB97M-V": 408.8, "Hartree–Fock": 412.9, "MP2": 407.0, "CCSD(T)": 408.4, "ZBL": 462.2, "Kr–C": 430.4, "Molière": 590.2}, {"distance_Å": 0.9, "r²SCAN": 256.8, "LDA": 252.7, "PBE0": 257.0, "ωB97M-V": 257.3, "Hartree–Fock": 261.7, "MP2": 255.9, "CCSD(T)": 257.2, "ZBL": 293.8, "Kr–C": 270.5, "Molière": 372.3}, {"distance_Å": 1.0, "r²SCAN": 162.6, "LDA": 158.7, "PBE0": 162.9, "ωB97M-V": 163.0, "Hartree–Fock": 167.7, "MP2": 161.8, "CCSD(T)": 163.1, "ZBL": 191.5, "Kr–C": 173.7, "Molière": 237.9}, {"distance_Å": 1.1, "r²SCAN": 101.9, "LDA": 98.11, "PBE0": 102.2, "ωB97M-V": 102.4, "Hartree–Fock": 108.1, "MP2": 100.1, "CCSD(T)": 102.1, "ZBL": 127.6, "Kr–C": 113.5, "Molière": 153.5}, {"distance_Å": 1.2, "r²SCAN": 62.6, "LDA": 59.23, "PBE0": 62.86, "ωB97M-V": 62.93, "Hartree–Fock": 68.77, "MP2": 60.92, "CCSD(T)": 62.74, "ZBL": 86.61, "Kr–C": 75.03, "Molière": 99.89}, {"distance_Å": 1.3, "r²SCAN": 37.88, "LDA": 34.8, "PBE0": 38.09, "ωB97M-V": 38.06, "Hartree–Fock": 43.66, "MP2": 36.23, "CCSD(T)": 37.96, "ZBL": 59.84, "Kr–C": 50.12, "Molière": 65.46}, {"distance_Å": 1.4, "r²SCAN": 22.27, "LDA": 19.38, "PBE0": 22.47, "ωB97M-V": 22.36, "Hartree–Fock": 27.89, "MP2": 20.62, "CCSD(T)": 22.3, "ZBL": 42.0, "Kr–C": 33.74, "Molière": 43.15}, {"distance_Å": 1.5, "r²SCAN": 12.36, "LDA": 9.6, "PBE0": 12.57, "ωB97M-V": 12.42, "Hartree–Fock": 17.82, "MP2": 10.74, "CCSD(T)": 12.37, "ZBL": 29.92, "Kr–C": 22.86, "Molière": 28.59}, {"distance_Å": 1.6, "r²SCAN": 6.094, "LDA": 3.432, "PBE0": 6.326, "ωB97M-V": 6.162, "Hartree–Fock": 11.29, "MP2": 4.701, "CCSD(T)": 6.106, "ZBL": 21.59, "Kr–C": 15.58, "Molière": 19.03}, {"distance_Å": 1.8, "r²SCAN": -0.26, "LDA": -2.647, "PBE0": 0.099, "ωB97M-V": 0.003, "Hartree–Fock": 4.423, "MP2": -1.834, "CCSD(T)": -0.405, "ZBL": 11.65, "Kr–C": 7.322, "Molière": 8.523}, {"distance_Å": 2.0, "r²SCAN": -2.379, "LDA": -4.431, "PBE0": -1.951, "ωB97M-V": -2.0, "Hartree–Fock": 1.472, "MP2": -3.916, "CCSD(T)": -2.256, "ZBL": 6.542, "Kr–C": 3.489, "Molière": 3.866}], "closest_approach": {"about": "The turning point of a head-on collision with that energy in the centre-of-mass frame, by interpolating each method's energies.", "values": [{"energy_eV": 1, "distance_Å": {"r²SCAN": 1.739, "LDA": 1.657, "PBE0": 1.753, "ωB97M-V": 1.748, "MP2": 1.688, "CCSD(T)": 1.731, "ZBL": 2.724, "Kr–C": 2.344, "Molière": 2.348}, "formulas'_errors_in_%_of_r²SCAN's_distance": {"ZBL": 56.7, "Kr–C": 34.8, "Molière": 35.0}, "of_the_methods_but_Hartree–Fock": {"spread_in_%_of_r²SCAN's_distance": 5.5, "against_ZBL": "all stop the atoms closer together"}}, {"energy_eV": 3, "distance_Å": {"r²SCAN": 1.672, "LDA": 1.609, "PBE0": 1.681, "ωB97M-V": 1.676, "Hartree–Fock": 1.874, "MP2": 1.637, "CCSD(T)": 1.669, "ZBL": 2.288, "Kr–C": 2.041, "Molière": 2.065}, "formulas'_errors_in_%_of_r²SCAN's_distance": {"ZBL": 36.8, "Kr–C": 22.0, "Molière": 23.5}, "of_the_methods_but_Hartree–Fock": {"spread_in_%_of_r²SCAN's_distance": 4.3, "against_ZBL": "all stop the atoms closer together"}}, {"energy_eV": 10, "distance_Å": {"r²SCAN": 1.533, "LDA": 1.495, "PBE0": 1.536, "ωB97M-V": 1.533, "Hartree–Fock": 1.626, "MP2": 1.51, "CCSD(T)": 1.533, "ZBL": 1.852, "Kr–C": 1.717, "Molière": 1.76}, "formulas'_errors_in_%_of_r²SCAN's_distance": {"ZBL": 20.8, "Kr–C": 12.0, "Molière": 14.8}, "of_the_methods_but_Hartree–Fock": {"spread_in_%_of_r²SCAN's_distance": 2.7, "against_ZBL": "all stop the atoms closer together"}}, {"energy_eV": 30, "distance_Å": {"r²SCAN": 1.345, "LDA": 1.327, "PBE0": 1.346, "ωB97M-V": 1.346, "Hartree–Fock": 1.384, "MP2": 1.335, "CCSD(T)": 1.345, "ZBL": 1.499, "Kr–C": 1.43, "Molière": 1.488}, "formulas'_errors_in_%_of_r²SCAN's_distance": {"ZBL": 11.5, "Kr–C": 6.3, "Molière": 10.7}, "of_the_methods_but_Hartree–Fock": {"spread_in_%_of_r²SCAN's_distance": 1.5, "against_ZBL": "all stop the atoms closer together"}}, {"energy_eV": 100, "distance_Å": {"r²SCAN": 1.104, "LDA": 1.096, "PBE0": 1.105, "ωB97M-V": 1.105, "Hartree–Fock": 1.117, "MP2": 1.1, "CCSD(T)": 1.104, "ZBL": 1.162, "Kr–C": 1.13, "Molière": 1.2}, "formulas'_errors_in_%_of_r²SCAN's_distance": {"ZBL": 5.3, "Kr–C": 2.4, "Molière": 8.7}, "of_the_methods_but_Hartree–Fock": {"spread_in_%_of_r²SCAN's_distance": 0.8, "against_ZBL": "all stop the atoms closer together"}}, {"energy_eV": 300, "distance_Å": {"r²SCAN": 0.866, "LDA": 0.863, "PBE0": 0.866, "ωB97M-V": 0.866, "Hartree–Fock": 0.87, "MP2": 0.865, "CCSD(T)": 0.866, "ZBL": 0.895, "Kr–C": 0.877, "Molière": 0.948}, "formulas'_errors_in_%_of_r²SCAN's_distance": {"ZBL": 3.4, "Kr–C": 1.3, "Molière": 9.4}, "of_the_methods_but_Hartree–Fock": {"spread_in_%_of_r²SCAN's_distance": 0.4, "against_ZBL": "all stop the atoms closer together"}}, {"energy_eV": 1000, "distance_Å": {"r²SCAN": 0.626, "LDA": 0.624, "PBE0": 0.626, "ωB97M-V": 0.626, "Hartree–Fock": 0.626, "MP2": 0.625, "CCSD(T)": 0.626, "ZBL": 0.644, "Kr–C": 0.633, "Molière": 0.69}, "formulas'_errors_in_%_of_r²SCAN's_distance": {"ZBL": 2.9, "Kr–C": 1.2, "Molière": 10.2}, "of_the_methods_but_Hartree–Fock": {"spread_in_%_of_r²SCAN's_distance": 0.2, "against_ZBL": "all stop the atoms closer together"}}, {"energy_eV": 3000, "distance_Å": {"r²SCAN": 0.4529, "LDA": 0.4523, "PBE0": 0.4528, "ωB97M-V": 0.453, "Hartree–Fock": 0.4535, "MP2": 0.453, "CCSD(T)": 0.4531, "ZBL": 0.4537, "Kr–C": 0.448, "Molière": 0.4786}, "formulas'_errors_in_%_of_r²SCAN's_distance": {"ZBL": 0.2, "Kr–C": -1.1, "Molière": 5.7}, "of_the_methods_but_Hartree–Fock": {"spread_in_%_of_r²SCAN's_distance": 0.2, "against_ZBL": "all stop the atoms closer together"}}]}, "momentum_transfer_cross_section": {"about": "The classical scattering integral of 1 − cos θ over the impact area, at that energy in the centre-of-mass frame, by our own quadrature. A calculated curve counts only where it's positive, so the pair's attraction is left out. The nuclear stopping is the energy that the moving atom loses to one at rest, integrated over the impact area, and so is that area times half its loss in a head-on collision. It's for the elements' mean masses, and leaves out electronic stopping.", "values": [{"energy_eV": 100, "area_Å²": {"r²SCAN": 4.38, "LDA": 4.31, "PBE0": 4.38, "ωB97M-V": 4.38, "MP2": 4.34, "CCSD(T)": 4.38, "ZBL": 4.95, "Kr–C": 4.64, "Molière": 5.15}, "formulas'_errors_in_%_of_r²SCAN's_area": {"ZBL": 13.0, "Kr–C": 6.0, "Molière": 17.8}, "nuclear_stopping": {"As on Ru": {"energy_in_the_laboratory_eV": 174, "eV_Å²": {"r²SCAN": 373.0, "ZBL": 421.0}}, "Ru on As": {"energy_in_the_laboratory_eV": 235, "eV_Å²": {"r²SCAN": 503.0, "ZBL": 568.0}}}}, {"energy_eV": 300, "area_Å²": {"r²SCAN": 2.82, "LDA": 2.8, "PBE0": 2.82, "ωB97M-V": 2.83, "MP2": 2.82, "CCSD(T)": 2.83, "ZBL": 3.01, "Kr–C": 2.88, "Molière": 3.32}, "formulas'_errors_in_%_of_r²SCAN's_area": {"ZBL": 6.5, "Kr–C": 2.1, "Molière": 17.6}, "nuclear_stopping": {"As on Ru": {"energy_in_the_laboratory_eV": 522, "eV_Å²": {"r²SCAN": 721.0, "ZBL": 768.0}}, "Ru on As": {"energy_in_the_laboratory_eV": 705, "eV_Å²": {"r²SCAN": 973.0, "ZBL": 1040.0}}}}, {"energy_eV": 1000, "area_Å²": {"r²SCAN": 1.52, "LDA": 1.52, "PBE0": 1.52, "ωB97M-V": 1.53, "MP2": 1.52, "CCSD(T)": 1.52, "ZBL": 1.61, "Kr–C": 1.56, "Molière": 1.85}, "formulas'_errors_in_%_of_r²SCAN's_area": {"ZBL": 5.8, "Kr–C": 2.3, "Molière": 21.3}, "nuclear_stopping": {"As on Ru": {"energy_in_the_laboratory_eV": 1741, "eV_Å²": {"r²SCAN": 1300.0, "ZBL": 1370.0}}, "Ru on As": {"energy_in_the_laboratory_eV": 2349, "eV_Å²": {"r²SCAN": 1750.0, "ZBL": 1850.0}}}}, {"energy_eV": 3000, "area_Å²": {"r²SCAN": 0.816, "LDA": 0.814, "PBE0": 0.816, "ωB97M-V": 0.816, "MP2": 0.816, "CCSD(T)": 0.816, "ZBL": 0.837, "Kr–C": 0.814, "Molière": 0.953}, "formulas'_errors_in_%_of_r²SCAN's_area": {"ZBL": 2.5, "Kr–C": -0.3, "Molière": 16.7}, "nuclear_stopping": {"As on Ru": {"energy_in_the_laboratory_eV": 5224, "eV_Å²": {"r²SCAN": 2080.0, "ZBL": 2140.0}}, "Ru on As": {"energy_in_the_laboratory_eV": 7047, "eV_Å²": {"r²SCAN": 2810.0, "ZBL": 2880.0}}}}]}, "electronic_states": {"about": "In r²SCAN. The screening is the energy as a share of the bare nuclei's repulsion. The spin is the excess of electrons with one spin over those with the other, or 2S. Where S² is well over S(S + 1), the determinant mixes several spin states, and its spin needn't be the true ground state's. Other methods' spins are given where their lowest configuration's differs. A dipole is positive if the second atom's end is. The next configuration's energy is over the lowest's, and is given only where one that was run lies within 1 eV. It has to differ in its numbers of σ, π, δ or φ electrons, or of doubly filled orbitals.", "values": [{"distance_Å": 0.3, "screening": 0.13, "electrons": "30 σ, 32 π, 12 δ, 3 φ", "spin": 1, "S²": 1.19, "highest_filled_level_eV": -2.19, "dipole_D": -3.27, "spin_in_other_methods": {"Hartree–Fock": 3}, "next_configuration_eV": 0.35, "starts_tried": 19}, {"distance_Å": 0.35, "screening": 0.101, "electrons": "29 σ, 36 π, 12 δ", "spin": 1, "S²": 0.76, "highest_filled_level_eV": -5.01, "dipole_D": -0.71, "starts_tried": 8}, {"distance_Å": 0.4, "screening": 0.0807, "electrons": "29 σ, 36 π, 12 δ", "spin": 1, "S²": 0.76, "highest_filled_level_eV": -5.6, "dipole_D": -0.31, "starts_tried": 10}, {"distance_Å": 0.45, "screening": 0.0658, "electrons": "30 σ, 35 π, 12 δ", "spin": 1, "S²": 0.76, "highest_filled_level_eV": -5.19, "dipole_D": 1.56, "starts_tried": 11}, {"distance_Å": 0.5, "screening": 0.0525, "electrons": "31 σ, 34 π, 12 δ", "spin": 3, "S²": 3.75, "highest_filled_level_eV": -4.89, "dipole_D": -1.26, "next_configuration_eV": 0.88, "starts_tried": 12}, {"distance_Å": 0.6, "screening": 0.0333, "electrons": "32 σ, 33 π, 12 δ", "spin": 1, "S²": 0.76, "highest_filled_level_eV": -3.59, "dipole_D": -2.42, "spin_in_other_methods": {"Hartree–Fock": 3}, "next_configuration_eV": 0.63, "starts_tried": 11}, {"distance_Å": 0.7, "screening": 0.0223, "electrons": "32 σ, 33 π, 12 δ", "spin": 1, "S²": 0.76, "highest_filled_level_eV": -3.57, "dipole_D": -2.7, "spin_in_other_methods": {"Hartree–Fock": 3}, "next_configuration_eV": 0.58, "starts_tried": 10}, {"distance_Å": 0.8, "screening": 0.0156, "electrons": "31 σ, 34 π, 12 δ", "spin": 3, "S²": 3.76, "highest_filled_level_eV": -4.3, "dipole_D": -1.67, "spin_in_other_methods": {"LDA": 1, "PBE0": 1, "ωB97M-V": 1, "MP2": 1, "CCSD(T)": 1}, "next_configuration_eV": 0.05, "starts_tried": 13}, {"distance_Å": 0.9, "screening": 0.0111, "electrons": "31 σ, 34 π, 12 δ", "spin": 3, "S²": 3.76, "highest_filled_level_eV": -4.56, "dipole_D": -1.07, "spin_in_other_methods": {"LDA": 1}, "next_configuration_eV": 0.45, "starts_tried": 13}, {"distance_Å": 1.0, "screening": 0.00778, "electrons": "31 σ, 34 π, 12 δ", "spin": 3, "S²": 3.76, "highest_filled_level_eV": -4.44, "dipole_D": -0.22, "spin_in_other_methods": {"LDA": 1, "MP2": 1, "CCSD(T)": 1}, "next_configuration_eV": 0.16, "starts_tried": 14}, {"distance_Å": 1.1, "screening": 0.00536, "electrons": "33 σ, 32 π, 12 δ", "spin": 1, "S²": 0.75, "highest_filled_level_eV": -3.57, "dipole_D": -2.93, "spin_in_other_methods": {"Hartree–Fock": 3}, "next_configuration_eV": 0.17, "starts_tried": 12}, {"distance_Å": 1.2, "screening": 0.00359, "electrons": "33 σ, 32 π, 12 δ", "spin": 1, "S²": 0.75, "highest_filled_level_eV": -3.74, "dipole_D": -2.15, "next_configuration_eV": 0.67, "starts_tried": 29}, {"distance_Å": 1.3, "screening": 0.00236, "electrons": "33 σ, 32 π, 12 δ", "spin": 1, "S²": 0.75, "highest_filled_level_eV": -3.95, "dipole_D": -1.34, "starts_tried": 28}, {"distance_Å": 1.4, "screening": 0.00149, "electrons": "33 σ, 32 π, 12 δ", "spin": 1, "S²": 0.75, "highest_filled_level_eV": -4.14, "dipole_D": -0.64, "starts_tried": 28}, {"distance_Å": 1.5, "screening": 0.000887, "electrons": "33 σ, 32 π, 12 δ", "spin": 1, "S²": 0.75, "highest_filled_level_eV": -4.1, "dipole_D": -0.11, "spin_in_other_methods": {"Hartree–Fock": 3}, "next_configuration_eV": 0.55, "starts_tried": 29}, {"distance_Å": 1.6, "screening": 0.000466, "electrons": "33 σ, 32 π, 12 δ", "spin": 1, "S²": 0.76, "highest_filled_level_eV": -3.94, "dipole_D": 0.31, "spin_in_other_methods": {"Hartree–Fock": 3}, "next_configuration_eV": 0.23, "starts_tried": 33}, {"distance_Å": 1.8, "screening": -2.24e-05, "electrons": "34 σ, 32 π, 11 δ", "spin": 1, "S²": 0.78, "highest_filled_level_eV": -4.4, "dipole_D": 0.41, "spin_in_other_methods": {"Hartree–Fock": 5}, "next_configuration_eV": 0.12, "starts_tried": 33}, {"distance_Å": 2.0, "screening": -0.000228, "electrons": "33 σ, 33 π, 11 δ", "spin": 3, "S²": 3.81, "highest_filled_level_eV": -4.29, "dipole_D": 1.85, "spin_in_other_methods": {"LDA": 1, "ωB97M-V": 1, "Hartree–Fock": 5, "MP2": 1, "CCSD(T)": 1}, "next_configuration_eV": 0.03, "starts_tried": 37}]}, "convergence_with_the_basis": [{"distance_Å": 0.45, "r²SCAN_eV": {"double_zeta": 3090.5, "triple_zeta": 3057.7, "quadruple_zeta": 3053.5}, "triple_over_quadruple_in_%": 0.1}, {"distance_Å": 0.9, "r²SCAN_eV": {"double_zeta": 258.7, "triple_zeta": 256.8, "quadruple_zeta": 255.7}, "triple_over_quadruple_in_%": 0.4}, {"distance_Å": 1.3, "r²SCAN_eV": {"double_zeta": 38.3, "triple_zeta": 37.88, "quadruple_zeta": 37.76}, "triple_over_quadruple_in_%": 0.3}, {"distance_Å": 1.6, "r²SCAN_eV": {"double_zeta": 6.237, "triple_zeta": 6.094, "quadruple_zeta": 6.066}, "triple_over_quadruple_in_%": 0.5}], "against_VASP": {"about": "How close VASP's PAW files can come. These are other runs than those above: r²SCAN without spin and with Fermi smearing of 0.3 eV, for the pair and its atoms, so that both codes treat spin and occupations alike. The values are free energies. VASP had its PBE-made files, a cubic box of 11 Å and the stated cutoff. Its error is against PySCF with all electrons, and includes those of its frozen cores, its overlapping spheres, its cutoff and its box, and that of PySCF's basis. The box's reached 3.5% in tests with Cs, at 3 eV. VASP's error is given as a percentage only where the all-electron repulsion is over 3 eV. A null is a run that didn't converge or finish, as VASP's may not where its spheres overlap far.", "values": [{"distance_Å": 1.0, "all_electrons_eV": 159.9, "VASP_eV": {"As and Ru at 400 eV": 70.57, "As_d and Ru_pv at 400 eV": 136.6, "As_sv_GW and Ru_sv_GW at 900 eV": 174.6}, "error_in_%": {"As and Ru at 400 eV": -55.9, "As_d and Ru_pv at 400 eV": -14.6, "As_sv_GW and Ru_sv_GW at 900 eV": 9.2}}, {"distance_Å": 1.1, "all_electrons_eV": 99.15, "VASP_eV": {"As and Ru at 400 eV": 48.82, "As_d and Ru_pv at 400 eV": 75.94, "As_sv_GW and Ru_sv_GW at 900 eV": 101.2}, "error_in_%": {"As and Ru at 400 eV": -50.8, "As_d and Ru_pv at 400 eV": -23.4, "As_sv_GW and Ru_sv_GW at 900 eV": 2.1}}, {"distance_Å": 1.2, "all_electrons_eV": 60.02, "VASP_eV": {"As and Ru at 400 eV": 33.66, "As_d and Ru_pv at 400 eV": 42.51, "As_sv_GW and Ru_sv_GW at 900 eV": 59.93}, "error_in_%": {"As and Ru at 400 eV": -43.9, "As_d and Ru_pv at 400 eV": -29.2, "As_sv_GW and Ru_sv_GW at 900 eV": -0.2}}, {"distance_Å": 1.3, "all_electrons_eV": 35.3, "VASP_eV": {"As and Ru at 400 eV": 22.67, "As_d and Ru_pv at 400 eV": 24.29, "As_sv_GW and Ru_sv_GW at 900 eV": 35.26}, "error_in_%": {"As and Ru at 400 eV": -35.8, "As_d and Ru_pv at 400 eV": -31.2, "As_sv_GW and Ru_sv_GW at 900 eV": -0.1}}, {"distance_Å": 1.4, "all_electrons_eV": 19.66, "VASP_eV": {"As and Ru at 400 eV": 14.24, "As_d and Ru_pv at 400 eV": 13.84, "As_sv_GW and Ru_sv_GW at 900 eV": 19.72}, "error_in_%": {"As and Ru at 400 eV": -27.6, "As_d and Ru_pv at 400 eV": -29.6, "As_sv_GW and Ru_sv_GW at 900 eV": 0.4}}, {"distance_Å": 1.5, "all_electrons_eV": 9.678, "VASP_eV": {"As and Ru at 400 eV": 7.598, "As_d and Ru_pv at 400 eV": 7.214, "As_sv_GW and Ru_sv_GW at 900 eV": 9.742}, "error_in_%": {"As and Ru at 400 eV": -21.5, "As_d and Ru_pv at 400 eV": -25.5, "As_sv_GW and Ru_sv_GW at 900 eV": 0.7}}, {"distance_Å": 1.6, "all_electrons_eV": 3.334, "VASP_eV": {"As and Ru at 400 eV": 2.596, "As_d and Ru_pv at 400 eV": 2.622, "As_sv_GW and Ru_sv_GW at 900 eV": 3.372}, "error_in_%": {"As and Ru at 400 eV": -22.1, "As_d and Ru_pv at 400 eV": -21.3, "As_sv_GW and Ru_sv_GW at 900 eV": 1.1}}, {"distance_Å": 1.8, "all_electrons_eV": -3.025, "VASP_eV": {"As and Ru at 400 eV": -3.13, "As_d and Ru_pv at 400 eV": -2.902, "As_sv_GW and Ru_sv_GW at 900 eV": -3.016}}, {"distance_Å": 2.0, "all_electrons_eV": -5.03, "VASP_eV": {"As and Ru at 400 eV": -5.072, "As_d and Ru_pv at 400 eV": -5.0, "As_sv_GW and Ru_sv_GW at 900 eV": -5.026}}, {"distance_Å": 2.2, "all_electrons_eV": -5.174, "VASP_eV": {"As and Ru at 400 eV": -5.203, "As_d and Ru_pv at 400 eV": -5.176, "As_sv_GW and Ru_sv_GW at 900 eV": -5.169}}]}, "notes_on_the_results": {"doubts": ["At 1.5, 2 Å MP2 is over 1.5 eV and over 10% from CCSD(T), so its second order isn't enough there."]}, "run_times": ["a free atom's levels in PySCF, in r²SCAN and then Hartree–Fock, to choose its frozen core, 2 runs (1 atoms): 3 to 31 s each on 16 vCPUs (AMD EPYC, Intel Xeon).", "all-electron runs of a free atom in PySCF: a search of its configurations in r²SCAN, and then LDA, PBE0, ωB97M-V, Hartree–Fock, MP2 and CCSD(T), 2 runs (1 atoms): 27 to 129 s each on 16 vCPUs (AMD EPYC, Intel Xeon).", "all-electron runs of the pair at each distance in PySCF: a search of its configurations in r²SCAN, and then LDA, PBE0, ωB97M-V, Hartree–Fock, MP2 and CCSD(T) (2 atoms): 4,453 s on 32 vCPUs (AMD EPYC).", "a search of the pair's configurations, in all-electron Hartree–Fock in PySCF (2 atoms): 2,563 s on 16 vCPUs (AMD EPYC).", "all-electron runs of a free atom in PySCF, from each high-spin filling of its s and d orbitals: r²SCAN, LDA, PBE0, ωB97M-V, Hartree–Fock, MP2 and CCSD(T) (1 atoms): 512 s on 16 vCPUs (AMD EPYC).", "all-electron r²SCAN single points without spin in PySCF, of the pair and its atoms (2 atoms): 257 s on 16 vCPUs (AMD EPYC)."]}